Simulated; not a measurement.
{"formula": "AgScS2", "space_group": "P-3m1", "property": "Bader charges", "method": {"name": "r²SCAN, with Bader's analysis of the density", "program": "our DFT code", "known_error": "In our tests on over 100 crystals, our DFT code's and VASP's mean charges of an element differed by 0.01 e in the median, and by about 0.3 e at most, in perchlorates, where our DFT code's match a calculation with all the electrons."}, "notes": ["A Bader charge is not an oxidation state: in a salt it's usually smaller, and in an alloy it also counts how the atoms share the space.", "Our own script averages the atoms' charges, and gives any maximum of the density on a bond between two like atoms of a non-metal or metalloid to those atoms.", "The remaining notes are on the crystal's structure and ground state.", "r²SCAN puts Cu's and Ag's filled d levels too high, so such a compound's gap is typically 0.6 to 1.1 eV too narrow, and can close."], "values": {"mean_charges_e": {"Ag": 0.5, "Sc": 1.85, "S": -1.17}, "mean_basin_volumes_Å3": {"Ag": 18.3, "Sc": 10.0, "S": 24.4}}, "structure": {"cell": {"a": 3.718, "c": 6.434}, "sites": [["Ag", "1a", 0, 0, 0], ["Sc", "1b", 0, 0, 0.5], ["S", "2d", "1/3", "2/3", 0.2739]], "relaxed_in": "r²SCAN", "starting_structure": "a calculated one from the Open Quantum Materials Database"}, "ground_state": {"method": "r²SCAN", "program": "our DFT code", "energy_above_hull_meV_per_atom": 0, "magnetic_order": "none"}, "run_times": {"this_property": ["Our DFT code, r²SCAN single point with Bader charges (4 atoms, 576 k-points): 6 s on 4 vCPUs (AMD EPYC)."]}}